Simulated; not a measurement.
{"step": "O2* → 2 O*", "face": "Al₃Sc(111)", "about": "Part of a network of reactions for the thermal atomic layer deposition of Al3Sc on itself. The slab was cut from the crystal at rev-vdW-DF2's lattice (a = 4.094 Å), and is 7.3 Å thick, with its lowest 50% of atoms held and Al and Sc outermost. In rev-vdW-DF2 it had the lowest surface energy of 9 endings of 5 low-index faces that aren't polar, each in its smallest cell, at chemical potentials midway between those of the film's equilibria with its two neighbouring solids. In rev-vdW-DF2's tests of this slab with Cl, CO and an adatom, a finer k-mesh than the energies' moved an energy of adsorption by up to 0.03 eV (2.3%), a wider cell (where the site was the same) by 0.04 eV (2.8%), and more held layers by 0.11 eV (7.6%), where the percentages are of those energies' mean size.", "method": "Plane-wave PAW DFT in our DFT code. rev-vdW-DF2 made the structures and vibrations, from starts that learned potentials proposed, and r²SCAN+rVV10, optB88-vdW and RPBE are single points on those structures. optB88-vdW is close kin to rev-vdW-DF2, so their agreement shows little, and RPBE has no dispersion, so it binds large fragments too weakly. A star marks what is adsorbed. Each fragment is alone in its cell on a clean face, where a film that grows is crowded and rough. Energies are electronic, with no zero-point energy unless they say so. The slab is Al48Sc16, with its lowest 32 atoms held, in a cell of 1.16 nm² by 22.5 Å, with a dipole correction. Its k-mesh is 2×2 shifted for structures and 3×3 shifted for energies, which are extrapolated from a Gaussian smearing of 0.2 eV. Each energy had a search for lower electronic states. rev-vdW-DF2's also tested for a magnet, and the other methods have spin only where it found one. Wavenumbers are with the slab held still, so by the reduced mass the stretch of a bond to one of its atoms is too low, by up to about half where that atom is much the lighter. Reactants and products are each at their lowest found, and apart, from runs that aren't among those timed here. For a metal complex that any cycle doses, a whole silane, H2, O2, O3 and N2O, that is only among the forms in which it lands from the gas. Free molecules and solids were relaxed in rev-vdW-DF2 too, in cells and meshes of their own, and each method has one cutoff for them and the slab. Atoms count as bonded within 1.22 times the sum of their covalent radii plus 0.1 Å, and hollows of different stacking aren't told apart.", "search": "The learned potential PET-MAD began 18 scans and 40 guesses with the bonds half made, and refined the lowest, which it also tried at 24 other places. Another learned potential climbed from 32 copies of the lowest tops. DFT tried 1 of the lowest paths, and a lower one may exist. Moves between sites and conformers are taken to be faster than the step. One calculator jumped between all these structures, which is the likely cause of any warning on its trajectory's energy.", "known_errors": ["Against 15 barriers of small molecules on Ru, Rh, Ir and NiAl, derived from measurements (three are those of functionals that match molecular beams, one of them RPBE), the mean absolute error was 0.41 eV (46% of the mean size) in rev-vdW-DF2, 0.50 (55%) in r²SCAN+rVV10, 0.35 (39%) in optB88-vdW and 0.16 (18%) in RPBE. On average rev-vdW-DF2 put the 7 from the gas 0.56 eV (77%) too low, the 5 splittings on the surface 0.29 eV (31%) too low and the 3 recombinations 0.28 eV (22%) too high. In rev-vdW-DF2, 29 differences between them of over 0.2 eV (0.87 on average) were 58% off, and 86% had the right sign. So rev-vdW-DF2 missed our pass mark (0.2 eV and 25%, with differences under 50% off and 85% right in sign). RPBE met it. Trends between faces are barely tested. No measured case had a halogen, a precursor or a large ligand, or was on Mo or a silicide.", "A random 162 steps were searched again on PET-MAD alone, about three times as hard and from another seed. In rev-vdW-DF2 its top was over 0.1 eV lower (about 14% of a typical barrier) in 24, and that much higher in 11. Only 10 of the lower ones were converged saddles that lead to the products, and those were at most 0.5 eV lower.", "As a test of the program alone, VASP made r²SCAN+rVV10 single points on the same structures for 1099 steps of smaller fragments without spin. Its barriers differed from our DFT code's by a mean 0.004 eV (0.6% of their mean size), and by at most 0.03."], "outcome": "The top is a saddle that was converged on DFT's forces, with a negative curvature along its mode. DFT relaxations from its two sides gave the structures before and after it. Those could stop at 0.05 eV/Å, so either may be a shelf and no true minimum.", "top_above_the_reactants_eV": {"rev-vdW-DF2": 0.0, "r²SCAN+rVV10": 0.02, "optB88-vdW": -0.01, "RPBE": 0.01, "range": "0.03 eV, of values near zero (0.03 eV without RPBE)"}, "top_above_the_free_molecule_eV": {"rev-vdW-DF2": -3.69, "r²SCAN+rVV10": -3.6, "optB88-vdW": -3.85, "RPBE": -2.85, "range": "1.00 eV, 29% of their mean size (0.25 eV without RPBE)", "signs": "agree"}, "reaction_energy_eV": {"rev-vdW-DF2": -5.55, "r²SCAN+rVV10": -5.88, "optB88-vdW": -5.66, "RPBE": -5.34, "range": "0.54 eV, 10% of their mean size (0.33 eV without RPBE)", "signs": "agree"}, "rates": {"about": "By transition-state theory, at kT/h over the highest in free energy of the top and the two sides, with no tunnelling, diffusion or count of equivalent paths. Where two fragments meet, a constant is per site, and is to be multiplied by both coverages. The adsorbate's atoms vibrate harmonically on a rigid slab, with imaginary modes and those under 50 cm⁻¹ raised to that, which understates the entropy of what is loosely bound.", "°C": [200, 300, 400], "forward": {"rev-vdW-DF2_zero_point_change_to_the_top_eV": -0.02, "rev-vdW-DF2_prefactor_over_the_top_at_300_°C_per_s": "6.6e+12", "log10_rate_constant_per_s": {"rev-vdW-DF2": [13.0, 13.0, 13.0], "r²SCAN+rVV10": [12.8, 12.8, 12.8], "optB88-vdW": [13.0, 13.0, 13.0], "RPBE": [12.9, 12.9, 12.9], "range": [0.2, 0.2, 0.2], "range_without_RPBE": [0.2, 0.2, 0.2]}}, "backward": {"rev-vdW-DF2_zero_point_change_to_the_top_eV": -0.06, "rev-vdW-DF2_prefactor_over_the_top_at_300_°C_per_s": "4.1e+13", "log10_rate_constant_per_s": {"rev-vdW-DF2": [-45.0, -34.7, -27.5], "r²SCAN+rVV10": [-48.7, -37.8, -30.1], "optB88-vdW": [-46.2, -35.6, -28.2], "RPBE": [-42.8, -32.9, -25.9], "range": [5.9, 4.9, 4.2], "range_without_RPBE": [3.7, 3.1, 2.6]}}, "from_the_gas": {"about": "Of an ideal gas that is trapped at every collision, and then either leaves or takes this step, on 15 sites a nm².", "collisions_per_site_and_s_at_10_Pa": [14000.0, 13000.0, 12000.0], "log10_chance_per_collision": {"rev-vdW-DF2": [0.0, 0.0, 0.0], "r²SCAN+rVV10": [0.0, 0.0, 0.0], "optB88-vdW": [0.0, 0.0, 0.0], "RPBE": [0.0, 0.0, 0.0], "range": [0.0, 0.0, 0.0], "range_without_RPBE": [0.0, 0.0, 0.0]}}}, "in_rev-vdW-DF2": {"apart": {"O2*": "O to 1 Sc; O to 2 Al and 1 Sc", "O*": "O to 2 Al and 1 Sc"}, "along_the_path": {"before": {"eV_against_the_top_on_the_structures_mesh": 0.0, "parting_O1–O2_Å": 1.55, "bonded": "O to 1 Sc; O to 2 Al and 1 Sc"}, "top": {"eV_against_the_top_on_the_structures_mesh": 0.0, "parting_O1–O2_Å": 1.6, "bonded": "O to 1 Sc; O to 2 Al and 1 Sc"}, "after": {"eV_against_the_top_on_the_structures_mesh": -5.58, "parting_O1–O2_Å": 3.21, "bonded": "O to 2 Al and 1 Sc (×2)"}}, "at_the_top": {"bonds_to_the_slab_Å": {"O1–Sc(s)": [1.96], "O2–Al(s)": [1.91, 1.91], "O2–Sc(s)": [2.21]}, "own_bonds_Å": {"O1–O2": 1.6}, "bader_charge_e": -1.73, "bader_charges_e": {"O1": -0.58, "O2": -1.15}, "work_function_eV": {"clean": 4.43, "with_it": 4.73}, "d_band_centre_of_the_bonded_atoms_when_clean_eV": 1.95, "largest_move_of_a_slab_atom_Å": 0.21, "wavenumbers_cm-1": "287i 91 216 296 445 520", "structure_Å": "O1 0.00 0.00 1.84; O2 1.17 0.60 0.93; Sc(s) -0.58 -0.40 0.01; Al(s) 2.38 -0.52 -0.03; Al(s) 0.84 2.22 -0.03"}}, "doubts": ["Some of these results are doubtful; see the notes after them."], "notes_on_the_results": {"doubts": ["On PET-MAD the molecule broke as it landed in 37 of 40 tries, so it probably also has a faster way to split than this one."]}, "run_times": ["a search for a fragment's poses with the learned potential PET-MAD (66 atoms): 236 s on 16 vCPUs (Intel Xeon).", "a search for a step's saddles with the learned potential PET-MAD (66 atoms): 666 s on 16 vCPUs (Intel Xeon).", "rev-vdW-DF2 search for a saddle and its ends in our DFT code, with the learned potential PET-MAD choosing the steps, 2 runs (66 atoms): 89 to 566 s each on 16 vCPUs (AMD EPYC, Intel Xeon).", "rev-vdW-DF2 relaxation of a slab in our DFT code (64 atoms): 17 s on 16 vCPUs (AMD EPYC).", "rev-vdW-DF2 single point on a slab in our DFT code, with a search for lower electronic states, 3 runs (64 to 66 atoms): 12 to 124 s each on 16 vCPUs (AMD EPYC).", "r²SCAN+rVV10 single point on a slab in our DFT code, with a search for lower electronic states, 2 runs (64 to 66 atoms): 58 to 69 s each on 16 vCPUs (AMD EPYC).", "optB88-vdW single point on a slab in our DFT code, with a search for lower electronic states, 2 runs (64 to 66 atoms): 20 to 29 s each on 16 vCPUs (AMD EPYC).", "RPBE single point on a slab in our DFT code, with a search for lower electronic states, 2 runs (64 to 66 atoms): 16 to 25 s each on 16 vCPUs (AMD EPYC).", "searches for saddles and their ends with a learned potential, and not DFT (66 atoms): 27 s on one shared H100.", "rev-vdW-DF2 force constants of an adsorbate by finite differences in our DFT code (66 atoms): 248 s on 16 vCPUs (Intel Xeon)."]}